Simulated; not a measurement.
{"step": "SiHF2* → SiHF* + F*", "face": "Ru(0001)", "about": "Part of a network of reactions for the thermal atomic layer deposition of Ru on itself. The slab was cut from the crystal at rev-vdW-DF2's lattice (a = 2.711, c = 4.276 Å), and is 6.4 Å thick, with its lowest 50% of atoms held. In rev-vdW-DF2's tests of this slab with Cl, CO and an adatom, a finer k-mesh than the energies' moved an energy of adsorption by up to 0.01 eV (0.5%), a wider cell (where the site was the same) by 0.01 eV (0.6%), and more held layers by 0.07 eV (3.3%), where the percentages are of those energies' mean size.", "method": "Plane-wave PAW DFT in our DFT code. rev-vdW-DF2 made the structures and vibrations, from starts that learned potentials proposed, and r²SCAN+rVV10, optB88-vdW and RPBE are single points on those structures. optB88-vdW is close kin to rev-vdW-DF2, so their agreement shows little, and RPBE has no dispersion, so it binds large fragments too weakly. A star marks what is adsorbed. Each fragment is alone in its cell on a clean face, where a film that grows is crowded and rough. Energies are electronic, with no zero-point energy unless they say so. The slab is Ru64, with its lowest 32 atoms held, in a cell of 1.02 nm² by 22.5 Å, with a dipole correction. Its k-mesh is 2×2 shifted for structures and 3×3 shifted for energies, which are extrapolated from a Gaussian smearing of 0.2 eV. Each energy had a search for lower electronic states. rev-vdW-DF2's also tested for a magnet, and the other methods have spin only where it found one. Wavenumbers are with the slab held still, so by the reduced mass the stretch of a bond to one of its atoms is too low, by up to about half where that atom is much the lighter. Reactants and products are each at their lowest found, and apart, from runs that aren't among those timed here. Atoms count as bonded within 1.22 times the sum of their covalent radii plus 0.1 Å, and hollows of different stacking aren't told apart.", "search": "The learned potential PET-MAD began 18 scans and 40 guesses with the bonds half made, and refined the lowest, which it also tried at 24 other places. Another learned potential climbed from 32 copies of the lowest tops. DFT tried 4 of the lowest paths, and a lower one may exist. Moves between sites and conformers are taken to be faster than the step. One calculator jumped between all these structures, which is the likely cause of any warning on its trajectory's energy.", "known_errors": ["Against 15 barriers of small molecules on Ru, Rh, Ir and NiAl, derived from measurements (three are those of functionals that match molecular beams, one of them RPBE), the mean absolute error was 0.41 eV (46% of the mean size) in rev-vdW-DF2, 0.50 (55%) in r²SCAN+rVV10, 0.35 (39%) in optB88-vdW and 0.16 (18%) in RPBE. On average rev-vdW-DF2 put the 7 from the gas 0.56 eV (77%) too low, the 5 splittings on the surface 0.29 eV (31%) too low and the 3 recombinations 0.28 eV (22%) too high. In rev-vdW-DF2, 29 differences between them of over 0.2 eV (0.87 on average) were 58% off, and 86% had the right sign. So rev-vdW-DF2 missed our pass mark (0.2 eV and 25%, with differences under 50% off and 85% right in sign). RPBE met it. Trends between faces are barely tested. No measured case had a halogen, a precursor or a large ligand, or was on Mo or a silicide.", "A random 162 steps were searched again on PET-MAD alone, about three times as hard and from another seed. In rev-vdW-DF2 its top was over 0.1 eV lower (about 14% of a typical barrier) in 24, and that much higher in 11. Only 10 of the lower ones were converged saddles that lead to the products, and those were at most 0.5 eV lower.", "As a test of the program alone, VASP made r²SCAN+rVV10 single points on the same structures for 1099 steps of smaller fragments without spin. Its barriers differed from our DFT code's by a mean 0.004 eV (0.6% of their mean size), and by at most 0.03."], "outcome": "The top is a saddle that was converged on DFT's forces, with a negative curvature along its mode. DFT relaxations from its two sides gave the structures before and after it. Those could stop at 0.05 eV/Å, so either may be a shelf and no true minimum.", "top_above_the_reactants_eV": {"rev-vdW-DF2": 1.12, "r²SCAN+rVV10": 1.14, "optB88-vdW": 1.16, "RPBE": 1.28, "range": "0.16 eV, 14% of their mean size (0.04 eV without RPBE)"}, "reaction_energy_eV": {"rev-vdW-DF2": 0.84, "r²SCAN+rVV10": 0.83, "optB88-vdW": 0.89, "RPBE": 0.98, "range": "0.15 eV, 17% of their mean size (0.06 eV without RPBE)", "signs": "agree"}, "rates": {"about": "By transition-state theory, at kT/h over the highest in free energy of the top and the two sides, with no tunnelling, diffusion or count of equivalent paths. Where two fragments meet, a constant is per site, and is to be multiplied by both coverages. The adsorbate's atoms vibrate harmonically on a rigid slab, with imaginary modes and those under 50 cm⁻¹ raised to that, which understates the entropy of what is loosely bound.", "°C": [200, 300, 400], "forward": {"rev-vdW-DF2_zero_point_change_to_the_top_eV": -0.05, "rev-vdW-DF2_prefactor_over_the_top_at_300_°C_per_s": "4.6e+12", "log10_rate_constant_per_s": {"rev-vdW-DF2": [1.2, 3.2, 4.7], "r²SCAN+rVV10": [1.0, 3.1, 4.6], "optB88-vdW": [0.8, 2.9, 4.4], "RPBE": [-0.5, 1.8, 3.5], "range": [1.7, 1.4, 1.2], "range_without_RPBE": [0.4, 0.3, 0.3]}}, "backward": {"rev-vdW-DF2_zero_point_change_to_the_top_eV": -0.01, "rev-vdW-DF2_prefactor_over_the_top_at_300_°C_per_s": "3.4e+12", "log10_rate_constant_per_s": {"rev-vdW-DF2": [9.6, 10.1, 10.5], "r²SCAN+rVV10": [9.4, 9.9, 10.3], "optB88-vdW": [9.7, 10.2, 10.6], "RPBE": [9.3, 9.9, 10.3], "range": [0.4, 0.3, 0.3], "range_without_RPBE": [0.3, 0.3, 0.3]}}}, "in_rev-vdW-DF2": {"apart": {"SiHF2*": "Si to 3 Ru; H to 1 Ru", "F*": "F to 3 Ru", "SiHF*": "Si to 3 Ru; H to 1 Ru"}, "along_the_path": {"before": {"eV_against_the_top_on_the_structures_mesh": -1.14, "parting_F1–Si2_Å": 1.62, "bonded": "Si to 3 Ru; H to 1 Ru"}, "top": {"eV_against_the_top_on_the_structures_mesh": 0.0, "parting_F1–Si2_Å": 2.34, "bonded": "F to 2 Ru; Si to 3 Ru; H to 1 Ru"}, "after": {"eV_against_the_top_on_the_structures_mesh": -0.34, "parting_F1–Si2_Å": 3.14, "bonded": "F to 3 Ru; Si to 3 Ru; H to 3 Ru"}}, "at_the_top": {"bonds_to_the_slab_Å": {"F1–Ru(s)": [2.26, 2.28], "Si2–Ru(s)": [2.32, 2.34, 2.45], "H3–Ru(s)": [1.67]}, "own_bonds_Å": {"Si2–F4": 1.59}, "bader_charge_e": -0.19, "bader_charges_e": {"F1": -0.67, "Si2": 1.55, "H3": -0.22, "F4": -0.84}, "work_function_eV": {"clean": 5.3, "with_it": 5.58}, "d_band_centre_of_the_bonded_atoms_when_clean_eV": -1.46, "largest_move_of_a_slab_atom_Å": 0.13, "wavenumbers_cm-1": "157i 93 97 128 188 257 269 338 390 438 893 1786", "structure_Å": "F1 0.00 0.00 1.87; Si2 2.32 -0.23 1.75; H3 2.11 1.70 1.69; F4 2.33 -0.28 3.34; Ru(s) -0.49 1.24 0.02; Ru(s) 0.78 -1.13 0.07; Ru(s) 2.24 1.37 0.06; Ru(s) 3.66 -1.13 0.05"}}, "notes": ["Past the top further bonds part, to give SiF* + F* + H*, so the path doesn't end at the equation's products, and any backward rate follows only from detailed balance."], "doubts": ["Some of these results are doubtful; see the notes after them."], "notes_on_the_results": {"doubts": ["SiHF* is 0.67 eV higher in rev-vdW-DF2 in the lowest pose found with no bond past the usual limit."]}, "run_times": ["a search for a fragment's poses with the learned potential PET-MAD (68 atoms): 400 s on 16 vCPUs (AMD EPYC).", "a search for a step's saddles with the learned potential PET-MAD (68 atoms): 1,130 s on 16 vCPUs (AMD EPYC).", "rev-vdW-DF2 search for a saddle and its ends in our DFT code, with the learned potential PET-MAD choosing the steps, 2 runs (68 atoms): 502 to 872 s each on 16 vCPUs (AMD EPYC, Intel Xeon).", "rev-vdW-DF2 relaxation of a slab in our DFT code (64 atoms): 29 s on 16 vCPUs (AMD EPYC).", "rev-vdW-DF2 single point on a slab in our DFT code, with a search for lower electronic states, 3 runs (64 to 68 atoms): 16 to 310 s each on 16 vCPUs (AMD EPYC).", "r²SCAN+rVV10 single point on a slab in our DFT code, with a search for lower electronic states, 2 runs (64 to 68 atoms): 130 to 160 s each on 16 vCPUs (AMD EPYC).", "optB88-vdW single point on a slab in our DFT code, with a search for lower electronic states, 2 runs (64 to 68 atoms): 32 to 38 s each on 16 vCPUs (AMD EPYC).", "RPBE single point on a slab in our DFT code, with a search for lower electronic states, 2 runs (64 to 68 atoms): 24 to 44 s each on 16 vCPUs (AMD EPYC).", "searches for saddles and their ends with a learned potential, and not DFT (68 atoms): 5 s on one shared H100.", "rev-vdW-DF2 force constants of an adsorbate by finite differences in our DFT code (68 atoms): 275 s on 16 vCPUs (AMD EPYC)."]}